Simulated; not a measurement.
{"formula": "MnPd4", "space_group": "I4/m", "property": "Raman spectrum", "method": {"name": "harmonic modes at Γ, from force constants by displacements in r²SCAN", "program": "The DFT code, with our own scripts for the modes and their symmetries", "known_error": "In our tests on 8 metals, half of 23 measured Raman lines were met within 2.1%, but three were 13 to 15% off."}, "notes": ["The lines' areas aren't calculated.", "Scattering by magnons is left out.", "The k-points can move a metal's low modes far: in our tests a denser mesh raised one by half in one metal, and made a large imaginary one real in another.", "The remaining notes are on the crystal's structure and ground state.", "A non-collinear magnetic order, of which none was calculated, may be lower.", "r²SCAN can give a metal moments that are too large, or that the real one lacks, and can choose the wrong order."], "caution": "Some of these results are doubtful; see the notes after them.", "values": {"lines_allowed_by_symmetry": 5, "strongest_line_cm-1": null, "strongest_line_percent_of_area": null, "strongest_line_efficiency_1e-9_per_cm_per_sr": null, "total_efficiency_1e-9_per_cm_per_sr": null, "lines": [{"frequency_cm-1": 121, "symmetry": "Ag", "kinetic_energy_and_motion": "Pd 100%"}, {"frequency_cm-1": 121, "symmetry": "Bg", "kinetic_energy_and_motion": "Pd 100%"}, {"frequency_cm-1": 166, "symmetry": "Eg", "kinetic_energy_and_motion": "Pd 100%"}, {"frequency_cm-1": 192, "symmetry": "Ag", "kinetic_energy_and_motion": "Pd 100%"}, {"frequency_cm-1": 197, "symmetry": "Bg", "kinetic_energy_and_motion": "Pd 100%"}], "optical_modes_by_where_symmetry_allows_them": {"Raman": "2Ag + 2Bg + Eg", "infrared": "Au + 2Eu", "neither Raman nor infrared": "Bu"}}, "structure": {"cell": {"a": 6.155, "c": 3.932}, "sites": [["Mn", "2a", 0, 0, 0], ["Pd", "8h", 0.2009, 0.3987, 0]], "relaxed_in": "r²SCAN", "starting_structure": "a calculated one, made by putting other elements into a structure from the Materials Project or the Crystallography Open Database and relaxing it with the learned potential PET-OMat"}, "ground_state": {"method": "r²SCAN", "program": "dft", "energy_above_hull_meV_per_atom": 9, "magnetic_order": "antiferromagnetic"}, "notes_on_the_results": {"notes": ["In r²SCAN the crystal has no gap, so any laser would be in resonance.", "A separate calculation of its harmonic spectrum, by frozen waves, found no imaginary mode at its own wavevectors."]}, "run_times": {"this_property": ["r²SCAN finite-difference Γ-point phonons with their ground state (10 atoms, 576 k-points, spin-polarised): 8.4 min on 16 vCPUs (AMD EPYC)."]}}